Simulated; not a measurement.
{"material": "amorphous Ge₂₉S₆₄Te₇", "nominal_atomic_percent": {"Ge": 29.0, "S": 64.0, "Te": 7.0}, "how_its_cells_were_made": "A learned potential (a NEP) cooled 6 melts of about 100 atoms (starting temperature 1200 K) at 0.7 K/ps, under 0.3 GPa, and another, PET-MAD, annealed them. VASP, in r²SCAN+rVV10 without spin, then relaxed each glass's atoms and volume at 0 K. The melts were cooled under a load, which was chosen to bring six trial glasses near their measured densities. So fast a quench leaves more disorder than a real glass has, and the composition may really crystallise or unmix.", "cell": "Number 5 of 6. One cell's values scatter about the glass's.", "atoms_in_the_cell": {"Ge": 29, "S": 64, "Te": 7}, "structure": {"method": "A learned potential's quench, last relaxed in r²SCAN+rVV10 by our DFT code.", "cubic_cell_side_angstrom": 14.302, "positions_angstrom": {"Ge": [[10.49, 0.62, 6.71], [9.92, 0.54, 9.49], [11.67, 5.53, 6.26], [4.19, 0.37, 1.32], [5.64, 10.02, 11.23], [5.32, 3.45, 10.82], [8.52, 1.87, 4.14], [2.53, 1.06, 3.67], [1.99, 6.84, 3.24], [0.11, 7.77, 13.48], [5.53, 12.11, 13.79], [0.7, 7.86, 10.67], [10.74, 11.86, 8.16], [10.53, 12.35, 0.63], [12.0, 6.71, 1.54], [12.98, 0.63, 13.96], [11.09, 8.66, 7.65], [2.77, 10.37, 9.12], [9.25, 6.02, 9.04], [6.92, 4.33, 3.86], [13.6, 2.96, 11.58], [8.19, 3.24, 10.94], [9.81, 8.64, 0.95], [1.28, 9.39, 1.88], [7.42, 13.93, 1.65], [2.43, 3.59, 10.64], [3.31, 4.33, 3.93], [14.23, 4.73, 8.65], [14.01, 13.55, 2.67]], "S": [[14.28, 9.77, 0.14], [7.06, 2.84, 5.53], [9.14, 14.09, 0.27], [4.13, 13.83, 3.4], [0.64, 0.16, 4.5], [6.82, 3.12, 9.2], [12.5, 7.57, 6.38], [11.31, 8.54, 2.63], [7.61, 9.06, 11.58], [6.14, 12.12, 10.57], [1.63, 4.75, 2.53], [1.48, 3.13, 8.69], [2.17, 11.38, 2.44], [10.61, 7.68, 9.58], [6.45, 11.92, 1.52], [7.91, 14.04, 3.82], [9.59, 4.93, 10.98], [13.48, 4.25, 6.58], [12.77, 11.73, 3.2], [2.28, 9.7, 7.05], [12.19, 12.89, 13.54], [4.54, 10.22, 13.16], [1.22, 12.74, 1.25], [3.74, 13.43, 13.84], [2.99, 2.58, 5.25], [0.92, 10.03, 10.33], [0.38, 8.31, 3.65], [0.65, 0.43, 12.86], [10.63, 12.84, 10.15], [10.02, 10.44, 13.89], [6.17, 1.3, 0.92], [2.03, 7.37, 12.43], [9.16, 1.3, 11.41], [9.79, 4.82, 7.26], [3.02, 8.0, 1.62], [5.08, 4.2, 2.59], [7.12, 12.68, 12.3], [0.91, 6.76, 8.73], [1.09, 4.03, 12.35], [12.13, 2.59, 13.22], [10.86, 12.38, 2.87], [11.45, 12.95, 6.35], [10.64, 1.82, 4.87], [14.18, 0.85, 10.99], [8.52, 0.36, 7.74], [3.15, 6.25, 5.07], [10.65, 5.2, 4.29], [3.99, 5.19, 10.48], [13.99, 6.18, 0.65], [11.54, 1.63, 8.41], [12.08, 4.89, 2.87], [6.69, 3.56, 12.56], [3.78, 1.86, 11.05], [7.24, 6.97, 8.83], [8.47, 3.36, 2.49], [13.0, 1.04, 1.83], [4.47, 8.98, 9.67], [10.56, 6.83, 14.14], [12.34, 10.34, 8.34], [12.61, 4.33, 10.13], [9.38, 9.45, 6.46], [13.04, 7.76, 11.74], [2.5, 1.81, 1.56], [8.77, 10.81, 7.88]], "Te": [[0.67, 13.15, 8.12], [5.87, 6.17, 7.04], [3.1, 12.92, 9.41], [7.1, 7.21, 13.03], [7.19, 6.78, 4.73], [1.6, 11.79, 5.95], [7.25, 8.19, 1.28]]}}, "density": {"method": "The volume that VASP's r²SCAN+rVV10 gave after the learned potential's quench.", "known_error": "It was about 4% under the measured density in 32 chalcogenide glasses and films.", "g_per_cm3": 2.87}, "thermal_conductivity": {"method": "Calculated by the harmonic theory of Allen and Feldman, in r²SCAN+rVV10 without spin, by our plane-wave PAW DFT code. That relaxed the cell's atoms again at its volume, to 0.003 eV/Å, and found its force constants by perturbation theory, at 300 eV and Γ. They were interpolated to 4×4×4 wavevectors, with the long-ranged forces of the Born charges. A mode's diffusivity sums its couplings to the others by the heat flux, and we gave that sum's delta function a Gaussian's standard deviation of 0.59 meV, which is four spacings of the lower half of the modes. The modes have Bose–Einstein statistics, and the structure is frozen at every temperature. Anharmonicity, the long free paths of sound waves, any electrons' heat and a film's interfaces are left out.", "known_error": "It usually reads low, and it failed its check on changes. For about 35 chalcogenide glasses and films at room temperature, it gave a median of about 0.75 of the measured value, and 0.6 to 1.15 for eight in ten. Most bulk selenides read about 0.7, as did Ge₂Sb₂Te₅, the best-measured film, while one laboratory's films and two Te-rich glasses mostly read high. It followed the changes among bulk Ge–Ga–Se glasses, but among like tellurides it did worse than assuming none. Other temperatures are unchecked, and many such glasses soften or crystallise below 600 K.", "at_300_k_w_per_m_k": 0.196, "along_x_y_and_z_at_300_k_w_per_m_k": [0.202, 0.237, 0.149], "by_temperature_w_per_m_k": {"100 K": 0.155, "150 K": 0.175, "200 K": 0.186, "250 K": 0.192, "300 K": 0.196, "400 K": 0.201, "500 K": 0.203, "600 K": 0.204}}, "dielectric_response": {"method": "Perturbation theory in r²SCAN+rVV10 by our DFT code, on one shifted k-point, with the ions' part from the harmonic modes at Γ. One soft mode can dominate that part in a cell.", "known_error": "These weren't checked against measurements, and defect levels in a quenched cell's gap can inflate them. In 99 chalcogenide cells the electronic constant was a median 6% above that of a method in VASP, and the static one 9%.", "electronic_dielectric_constant": 4.62, "static_dielectric_constant": 6.13, "mean_born_charges_e": {"Ge": 2.47, "S": -1.14, "Te": 0.22}}, "run_times": ["r²SCAN+rVV10 relaxation, perturbation theory with a field and Allen–Feldman sums in our DFT code (100 atoms): 795 s on 16 vCPUs (AMD EPYC)."]}